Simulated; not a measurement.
{"material": "amorphous SiO₂/largely crystalline HfO₂ with an oxide layer of 75% Ca and 25% Mg", "family": "dipole layers between amorphous silica and largely crystalline hafnia", "design": {"dopant": "Ca", "codopant": "Mg", "share": 25}, "added_cations_1e14_per_cm2": {"Ca": 5.44, "Mg": 1.81}, "method": "Learned potentials made this structure. NEP89 quenched the two films, and PET-MAD relaxed them, and then, with every mass set to 25 u, melted the middle of the stack at 5000 K, held it at 3200 K for 4.5 ps, cooled it to 1400 K in 9 ps and then to 100 K, and relaxed it. r²SCAN at 500 eV (PAW, Γ point, dipole correction) then relaxed it for up to 12 steps, towards 0.12 eV/Å. Atoms tagged 0 stayed where the potentials put them, and those tagged 2 moved as one body. The undoped stacks' and crystalline oxides' values were calculated beforehand in the DFT code, with the same PAW files. A threshold shift is the vacuum step of a blank, which is the same stack with a layer of HfO₂, less this stack's.", "check_against_measurements": "This method missed its check: for six elements, differences between mean shifts were 0.32 V off, where 0.25 was allowed and predicting no change gives 0.44. That supports a large change's direction, and not its size. The other quantities are unchecked. No measured shift was compared for Ca.", "limits": "There is no silicon channel, gate metal or fixed charge, and the layer was put at the interface by hand. The potentials have no explicit long-range electrostatics. PET-MAD's energies favour large dipoles more than r²SCAN's do, so it probably exaggerates differences between layers. The slab's free faces can set its gap. The melt's height is fixed by an assumed volume for each oxide, which the added thickness mostly repeats.", "note": "This is one small glass. Its step scatters from glass to glass by 0.6 to 1.2 V, depending on the layer, so only the mean of many is a prediction. A state's shares are as the DFT code divides it among the atoms, and another division would give other shares.", "zero_of_the_shifts": "The blank only adds HfO₂ to HfO₂, which should shift nothing, yet its vacuum step lies 0.26 ± 0.05 V from that of the stack with no layer, for an unknown cause. So the zero of these shifts is unsure by about that much, and those from the blank were mostly more negative than the measured ones.", "threshold_shift_of_all_cells_V": {"mean": -0.756, "standard_error": 0.079, "cells": 127, "mean_from_the_stack_with_no_layer": -0.495}, "r2SCAN": {"vacuum_step_hafnia_less_silica_eV": -0.618, "slab_gap_eV": 4.182, "highest_filled_state_shares": {"O": 0.94, "Si": 0.0, "Hf": 0.05, "Ca": 0.01, "Mg": 0.0}, "lowest_empty_state_shares": {"O": 0.38, "Si": 0.0, "Hf": 0.62, "Ca": 0.0, "Mg": 0.0}, "threshold_shift_V": -0.778, "largest_force_left_eV_per_angstrom": 0.055, "dopants": {"Ca": {"effective_coordination_number": 5.08, "oxygen_bond_angstrom": 2.365, "share_of_its_oxygens_on_Si": 0.67, "share_of_its_oxygens_on_Hf": 0.46}, "Mg": {"effective_coordination_number": 4.37, "oxygen_bond_angstrom": 2.057, "share_of_its_oxygens_on_Si": 0.8, "share_of_its_oxygens_on_Hf": 0.5}}, "Si_O_Si_bridges": 39, "oxygens_on_one_Si": 18, "O_O_bonds": 0}, "structure_from_the_learned_potentials": {"cell_angstrom": [10.5, 10.5, 28.0], "elements": "O O Si O Si O O O O O Si Si O O O O O O O Si O O Si O O O O O Si O O O O Si O Si O Si O O Si O O O Si O O O Si O Si Si Si Si Si O O O O O O O O O Si Si Si Si O Si O Si O O O Hf O O O O O O O Hf Hf O O O O O Hf Hf O O O O O O Hf Hf O O Hf O Hf O O Hf Hf O Hf Hf O O Hf O Hf O O Hf O O O O O O Hf O Hf O O Hf O O O Hf O Hf Hf O O Hf Hf O O O O Ca Mg O Ca Ca Ca O O Ca Mg O Ca O", "tags": "1110110010000111110001001100101010111010100110110100000000110000011111112122121211122221112122111121111112211221122212222121222211221112112221121111111111111111", "positions_angstrom": [[2.231, 3.568, 12.319], [10.107, 4.389, 9.378], [2.417, 0.335, 9.469], [2.556, 7.418, 8.715], [5.069, 1.297, 15.262], [6.41, 3.212, 12.716], [2.048, 0.667, 7.888], [3.734, 3.728, 5.954], [1.416, 9.602, 9.845], [0.396, 8.59, 7.67], [4.088, 7.032, 8.364], [5.14, 9.681, 6.835], [4.251, 5.845, 7.277], [9.342, 10.16, 15.078], [3.901, 10.089, 9.676], [0.53, 1.628, 14.376], [0.338, 7.309, 9.994], [9.731, 7.868, 12.465], [7.866, 5.01, 7.565], [4.957, 4.532, 6.639], [5.914, 10.472, 8.037], [8.298, 10.39, 9.227], [1.022, 4.642, 8.528], [4.654, 8.32, 7.575], [7.508, 1.648, 10.943], [6.27, 9.111, 10.276], [7.579, 8.41, 7.866], [7.849, 2.363, 8.305], [9.474, 1.295, 14.771], [9.134, 9.117, 5.793], [9.028, 1.911, 16.238], [1.551, 3.405, 7.616], [7.374, 4.303, 9.91], [1.189, 8.236, 9.018], [4.766, 0.059, 12.194], [10.25, 6.835, 11.407], [4.321, 8.21, 11.694], [7.139, 3.821, 8.385], [0.667, 5.613, 11.95], [9.204, 5.132, 5.422], [2.029, 4.904, 11.432], [6.347, 9.361, 5.76], [3.873, 10.435, 6.162], [2.065, 4.8, 9.782], [4.787, 9.59, 10.922], [7.524, 7.031, 5.679], [3.23, 5.889, 11.824], [2.426, 1.496, 10.553], [2.306, 0.413, 6.304], [2.244, 0.961, 17.115], [7.704, 5.474, 6.017], [7.001, 9.549, 8.86], [0.225, 5.644, 5.81], [2.143, 3.384, 6.074], [7.676, 8.526, 6.24], [5.615, 3.677, 7.856], [6.231, 4.824, 5.61], [2.024, 1.841, 5.571], [4.836, 6.599, 9.739], [9.974, 1.728, 9.957], [0.423, 7.21, 5.354], [0.58, 5.734, 7.404], [1.295, 9.807, 5.638], [1.266, 4.502, 5.245], [0.193, 8.676, 6.079], [4.584, 6.604, 11.369], [8.894, 4.544, 10.44], [8.479, 1.463, 9.586], [8.848, 6.088, 10.923], [7.789, 2.566, 12.278], [9.016, 3.611, 11.784], [6.335, 7.284, 14.863], [9.2, 7.225, 20.92], [8.972, 4.359, 18.02], [7.451, 9.978, 22.694], [5.704, 8.689, 22.314], [2.633, 8.647, 16.788], [2.205, 4.705, 20.73], [3.851, 8.896, 18.983], [3.955, 2.295, 22.752], [9.06, 5.464, 15.848], [3.779, 5.105, 15.418], [5.504, 6.665, 17.225], [9.207, 3.446, 22.318], [0.452, 0.861, 21.22], [5.709, 4.697, 20.733], [0.456, 2.295, 22.747], [0.737, 9.052, 18.921], [3.971, 1.111, 19.108], [7.399, 1.791, 18.957], [9.202, 8.69, 22.312], [9.499, 8.245, 18.766], [3.948, 9.979, 22.688], [7.452, 7.537, 22.74], [4.5, 2.538, 14.386], [0.282, 1.668, 19.073], [2.326, 6.208, 17.309], [6.564, 5.674, 15.049], [7.452, 6.106, 21.214], [9.135, 2.408, 18.169], [7.408, 7.77, 16.122], [6.105, 4.154, 17.565], [5.609, 7.88, 18.782], [4.033, 6.412, 19.161], [2.17, 7.728, 18.702], [3.95, 7.539, 22.74], [3.953, 4.734, 22.686], [2.08, 2.33, 18.484], [7.582, 9.794, 16.254], [0.448, 9.98, 22.684], [3.951, 6.108, 21.214], [4.168, 5.179, 17.433], [7.54, 6.895, 18.896], [7.457, 2.293, 22.755], [3.953, 0.861, 21.226], [0.454, 4.736, 22.681], [2.74, 7.052, 15.357], [5.706, 9.948, 20.735], [2.203, 7.228, 20.916], [5.707, 3.443, 22.32], [2.206, 1.975, 20.932], [6.538, 0.626, 15.114], [5.702, 7.222, 20.924], [0.434, 6.39, 19.084], [2.2, 9.951, 20.73], [9.205, 4.7, 20.73], [2.206, 3.447, 22.316], [5.706, 1.972, 20.939], [5.523, 2.51, 18.655], [1.176, 3.629, 17.214], [9.203, 1.976, 20.934], [7.454, 0.858, 21.227], [1.076, 5.877, 15.143], [2.218, 8.494, 14.127], [7.153, 8.131, 13.776], [2.202, 8.691, 22.309], [5.832, 9.48, 17.47], [7.488, 5.647, 17.056], [0.452, 6.11, 21.208], [7.457, 4.734, 22.688], [9.197, 9.951, 20.734], [0.199, 5.5, 17.087], [3.895, 10.256, 17.441], [0.453, 7.54, 22.736], [4.758, 7.698, 14.773], [5.044, 1.623, 16.902], [5.776, 6.03, 12.231], [4.28, 2.227, 11.946], [5.502, 4.446, 13.976], [10.046, 7.53, 16.993], [1.992, 3.62, 14.828], [7.434, 7.628, 11.762], [1.368, 10.142, 15.438], [3.986, 0.044, 15.222], [3.736, 3.597, 18.58], [9.546, 7.393, 14.677], [4.055, 9.222, 13.664], [8.61, 1.759, 13.452], [0.549, 1.972, 11.787], [8.548, 9.799, 17.937]]}, "structure_after_r2SCAN": {"cell_angstrom": [10.5, 10.5, 28.0], "elements": "O O Si O Si O O O O O Si Si O O O O O O O Si O O Si O O O O O Si O O O O Si O Si O Si O O Si O O O Si O O O Si O Si Si Si Si Si O O O O O O O O O Si Si Si Si O Si O Si O O O Hf O O O O O O O Hf Hf O O O O O Hf Hf O O O O O O Hf Hf O O Hf O Hf O O Hf Hf O Hf Hf O O Hf O Hf O O Hf O O O O O O Hf O Hf O O Hf O O O Hf O Hf Hf O O Hf Hf O O O O Ca Mg O Ca Ca Ca O O Ca Mg O Ca O", "tags": "1110110010000111110001001100101010111010100110110100000000110000011111112122121211122221112122111121111112211221122212222121222211221112112221121111111111111111", "positions_angstrom": [[2.212, 3.646, 12.254], [10.109, 4.414, 9.366], [2.389, 0.351, 9.466], [2.556, 7.418, 8.715], [5.078, 1.657, 15.093], [6.424, 3.394, 12.595], [2.048, 0.667, 7.888], [3.734, 3.728, 5.954], [1.421, 9.594, 9.857], [0.396, 8.59, 7.67], [4.088, 7.032, 8.364], [5.14, 9.681, 6.835], [4.251, 5.845, 7.277], [9.38, 10.44, 14.972], [3.884, 10.134, 9.593], [0.545, 1.903, 14.248], [0.308, 7.289, 9.928], [9.736, 8.015, 12.341], [7.866, 5.01, 7.565], [4.957, 4.532, 6.639], [5.914, 10.472, 8.037], [8.288, 10.39, 9.25], [1.022, 4.642, 8.528], [4.654, 8.32, 7.575], [7.508, 1.712, 10.903], [6.232, 9.133, 10.248], [7.579, 8.41, 7.866], [7.849, 2.363, 8.305], [9.504, 1.566, 14.665], [9.134, 9.117, 5.793], [9.057, 2.25, 16.088], [1.551, 3.405, 7.616], [7.367, 4.352, 9.89], [1.189, 8.236, 9.018], [4.77, 0.204, 12.072], [10.244, 6.9, 11.368], [4.223, 8.322, 11.613], [7.139, 3.821, 8.385], [0.695, 5.721, 11.933], [9.204, 5.132, 5.422], [2.036, 4.989, 11.399], [6.347, 9.361, 5.76], [3.873, 10.435, 6.162], [2.075, 4.853, 9.756], [4.758, 9.676, 10.852], [7.524, 7.031, 5.679], [3.272, 5.934, 11.8], [2.411, 1.52, 10.539], [2.306, 0.413, 6.304], [2.272, 1.38, 16.913], [7.704, 5.474, 6.017], [7.001, 9.549, 8.86], [0.225, 5.644, 5.81], [2.143, 3.384, 6.074], [7.676, 8.526, 6.24], [5.615, 3.677, 7.856], [6.231, 4.824, 5.61], [2.024, 1.841, 5.571], [4.855, 6.626, 9.728], [9.995, 1.72, 9.916], [0.423, 7.21, 5.354], [0.58, 5.734, 7.404], [1.295, 9.807, 5.638], [1.266, 4.502, 5.245], [0.193, 8.676, 6.079], [4.579, 6.734, 11.344], [8.889, 4.617, 10.404], [8.493, 1.47, 9.578], [8.838, 6.147, 10.915], [7.78, 2.682, 12.197], [9.041, 3.684, 11.724], [6.323, 7.621, 14.719], [9.215, 7.738, 20.711], [9.005, 4.718, 17.838], [7.466, 10.49, 22.484], [5.718, 9.202, 22.105], [2.671, 9.035, 16.613], [2.22, 5.218, 20.521], [3.873, 9.326, 18.813], [3.969, 2.808, 22.543], [9.078, 5.888, 15.7], [3.777, 5.454, 15.26], [5.525, 7.048, 17.034], [9.222, 3.959, 22.109], [0.467, 1.374, 21.01], [5.723, 5.21, 20.524], [0.471, 2.808, 22.538], [0.759, 9.492, 18.728], [3.981, 1.542, 18.904], [7.41, 2.176, 18.777], [9.216, 9.202, 22.103], [9.533, 8.678, 18.558], [3.963, 10.492, 22.479], [7.467, 8.05, 22.531], [4.478, 2.886, 14.226], [0.318, 2.067, 18.879], [2.339, 6.602, 17.133], [6.58, 6.016, 14.893], [7.467, 6.619, 21.004], [9.154, 2.776, 18.02], [7.426, 8.118, 15.95], [6.114, 4.536, 17.372], [5.618, 8.284, 18.574], [4.044, 6.851, 18.953], [2.185, 8.155, 18.501], [3.964, 8.052, 22.53], [3.967, 5.247, 22.476], [2.117, 2.73, 18.299], [7.55, 10.142, 16.063], [0.463, 10.493, 22.475], [3.966, 6.621, 21.004], [4.179, 5.573, 17.259], [7.558, 7.302, 18.702], [7.471, 2.806, 22.546], [3.968, 1.374, 21.017], [0.469, 5.249, 22.472], [2.722, 7.386, 15.186], [5.721, 10.46, 20.526], [2.218, 7.74, 20.707], [5.722, 3.956, 22.111], [2.22, 2.488, 20.722], [6.545, 1.004, 14.922], [5.717, 7.734, 20.714], [0.448, 6.83, 18.885], [2.215, 10.464, 20.521], [9.22, 5.213, 20.521], [2.22, 3.96, 22.107], [5.72, 2.485, 20.729], [5.544, 2.916, 18.456], [1.228, 4.03, 17.033], [9.218, 2.488, 20.725], [7.469, 1.371, 21.018], [1.084, 6.207, 14.977], [2.18, 8.844, 13.976], [7.09, 8.516, 13.625], [2.216, 9.204, 22.1], [5.827, 9.858, 17.248], [7.5, 6.019, 16.896], [0.466, 6.623, 20.999], [7.472, 5.246, 22.479], [9.211, 10.463, 20.524], [0.221, 5.879, 16.917], [3.906, 10.659, 17.269], [0.468, 8.053, 22.526], [4.741, 8.014, 14.629], [5.066, 2.007, 16.716], [5.795, 6.234, 12.217], [4.261, 2.381, 11.887], [5.548, 4.759, 13.794], [10.145, 7.959, 16.798], [2.026, 3.911, 14.715], [7.478, 7.777, 11.706], [1.354, 10.462, 15.354], [4.0, 0.406, 15.051], [3.764, 4.008, 18.416], [9.582, 7.805, 14.572], [4.032, 9.536, 13.571], [8.604, 1.893, 13.354], [0.548, 2.043, 11.76], [8.529, 10.189, 17.735]]}, "run_times": ["melt and quench of 2 cells with the learned potential PET-MAD, 64 runs (160 atoms): 1,933 to 5,438 s each on 4 vCPUs (AMD EPYC, Intel Xeon).", "r²SCAN relaxation, 127 runs (160 atoms): 93 to 488 s each on 16 vCPUs (AMD EPYC, Intel Xeon).", "HSE06 single point, 4 runs (160 atoms): 426 to 916 s each on 16 vCPUs (AMD EPYC, Intel Xeon)."]}